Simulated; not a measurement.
{"material": "amorphous SiO₂/largely crystalline HfO₂ with an oxide layer of 75% Lu and 25% Ho", "family": "dipole layers between amorphous silica and largely crystalline hafnia", "design": {"dopant": "Ho", "codopant": "Lu", "share": 75}, "added_cations_1e14_per_cm2": {"Ho": 1.81, "Lu": 5.44}, "method": "Learned potentials made this structure. NEP89 quenched the two films, and PET-MAD relaxed them, and then, with every mass set to 25 u, melted the middle of the stack at 5000 K, held it at 3200 K for 4.5 ps, cooled it to 1400 K in 9 ps and then to 100 K, and relaxed it. r²SCAN in our DFT code at 500 eV (PAW, Γ point, dipole correction) then relaxed it for up to 12 steps, towards 0.12 eV/Å. Atoms tagged 0 stayed where the potentials put them, and those tagged 2 moved as one body. The undoped stacks' and crystalline oxides' values were calculated beforehand in our DFT code, with the same PAW files. A threshold shift is the vacuum step of a blank, which is the same stack with a layer of HfO₂, less this stack's. The learned potential is poor for open 4f shells, so it melted Y in place of Ho, and only the DFT relaxation tells the two apart. There Ho is trivalent, with its 4f electrons held in the core, so their levels are left out of the gap.", "check_against_measurements": "This method missed its check: for six elements, differences between mean shifts were 0.32 V off, where 0.25 was allowed and predicting no change gives 0.44. That supports a large change's direction, and not its size. The other quantities are unchecked. No measured shift was compared for Ho. No measured shift was compared for Lu.", "limits": "There is no silicon channel, gate metal or fixed charge, and the layer was put at the interface by hand. The potentials have no explicit long-range electrostatics. PET-MAD's energies favour large dipoles more than r²SCAN's do, so it probably exaggerates differences between layers. The slab's free faces can set its gap. The melt's height is fixed by an assumed volume for each oxide, which the added thickness mostly repeats.", "note": "This is one small glass. Its step scatters from glass to glass by 0.6 to 1.2 V, depending on the layer, so only the mean of many is a prediction. A state's shares are as our DFT code divides it among the atoms, and another division would give other shares.", "caution": "Some of these results are doubtful; see the notes after them.", "zero_of_the_shifts": "The blank only adds HfO₂ to HfO₂, which should shift nothing, yet its vacuum step lies 0.26 ± 0.05 V from that of the stack with no layer, for an unknown cause. So the zero of these shifts is unsure by about that much, and those from the blank were mostly more negative than the measured ones. This layer's mean shift is negative from the blank and positive from the stack with no layer, so the calculation doesn't show which way it moves a threshold.", "threshold_shift_of_all_cells_V": {"mean": -0.136, "standard_error": 0.077, "cells": 128, "mean_from_the_stack_with_no_layer": 0.129}, "r2SCAN": {"vacuum_step_hafnia_less_silica_eV": -0.209, "slab_gap_eV": 4.101, "highest_filled_state_shares": {"O": 0.89, "Si": 0.0, "Hf": 0.02, "Lu": 0.06, "Ho": 0.02}, "lowest_empty_state_shares": {"O": 0.63, "Si": 0.12, "Hf": 0.13, "Lu": 0.11, "Ho": 0.01}, "threshold_shift_V": -1.081, "largest_force_left_eV_per_angstrom": 1.432, "dopants": {"Ho": {"effective_coordination_number": 4.89, "oxygen_bond_angstrom": 2.203, "share_of_its_oxygens_on_Si": 0.36, "share_of_its_oxygens_on_Hf": 0.73}, "Lu": {"effective_coordination_number": 5.15, "oxygen_bond_angstrom": 2.191, "share_of_its_oxygens_on_Si": 0.44, "share_of_its_oxygens_on_Hf": 0.6}}, "Si_O_Si_bridges": 42, "oxygens_on_one_Si": 12, "O_O_bonds": 0}, "structure_from_the_learned_potentials": {"cell_angstrom": [10.5, 10.5, 29.0], "elements": "O Si O Si O O O Si Si Si Si O O O O O O O Si O O O O O O O O Si Si O O O Si Si Si Si O O O O O Si O Si Si O O Si O O O Si Si Si O O Si O O O O O O O O O O Si Si O O Si O O O Hf Hf O O O O Hf Hf O O Hf O O O Hf Hf O Hf O O O O O O Hf Hf Hf O Hf Hf O O O O O O O O O Hf Hf Hf O O O O Hf Hf O O O Hf O O Hf O Hf Hf O Hf O O O O Hf O O O O O O O Lu O Lu O O O O Ho Lu Ho O O O Lu Lu O Lu", "tags": "00011100100010000111001100100010110000110000111000011111110011111011111012211122112222122111112111222211121111111112222122222211112121212212222211111111111111111111", "positions_angstrom": [[5.39, 8.342, 5.921], [2.246, 3.444, 6.004], [2.34, 6.485, 7.989], [3.38, 9.953, 13.152], [9.139, 5.345, 10.761], [0.014, 1.168, 15.072], [1.194, 2.421, 5.287], [0.856, 8.887, 6.503], [7.676, 4.79, 10.149], [4.861, 2.137, 6.619], [2.404, 6.354, 6.36], [0.125, 1.775, 7.612], [9.585, 8.785, 10.577], [1.341, 10.381, 6.066], [5.27, 7.155, 8.236], [6.27, 3.005, 6.631], [5.158, 4.375, 8.479], [3.112, 4.094, 9.788], [2.01, 1.875, 11.619], [2.968, 5.517, 14.649], [3.773, 2.955, 5.712], [7.704, 4.504, 8.515], [8.875, 0.495, 13.098], [3.739, 5.974, 11.55], [3.962, 6.274, 5.991], [1.108, 8.76, 8.1], [2.49, 7.877, 10.214], [6.443, 4.4, 7.484], [5.823, 9.786, 6.534], [7.312, 9.922, 5.945], [7.966, 0.289, 10.47], [1.628, 7.661, 5.764], [3.764, 7.6, 11.178], [6.247, 2.758, 11.727], [0.986, 2.712, 8.592], [5.941, 8.342, 9.092], [6.418, 5.698, 6.492], [5.719, 9.681, 8.163], [3.01, 0.653, 12.008], [7.279, 9.16, 12.562], [4.353, 1.982, 8.17], [0.433, 1.247, 6.108], [5.031, 0.62, 6.061], [8.786, 10.09, 6.498], [7.662, 0.155, 12.042], [5.103, 8.233, 10.479], [4.74, 10.129, 14.034], [1.553, 7.498, 9.002], [9.752, 8.802, 6.235], [9.444, 0.815, 5.646], [1.853, 4.984, 5.669], [2.774, 4.69, 11.256], [0.119, 5.237, 10.122], [9.971, 1.591, 13.586], [2.093, 9.883, 14.088], [0.651, 4.083, 20.096], [2.015, 5.738, 15.898], [7.525, 3.367, 10.93], [0.121, 3.906, 9.239], [8.699, 10.322, 8.114], [7.508, 8.323, 9.45], [6.79, 5.976, 10.728], [6.03, 3.715, 13.045], [0.242, 6.628, 9.346], [1.608, 1.942, 9.985], [2.088, 3.343, 7.603], [1.234, 5.2, 11.281], [8.625, 9.585, 9.581], [4.377, 3.218, 9.261], [6.534, 1.284, 12.319], [6.715, 0.507, 16.094], [5.295, 6.881, 6.634], [3.43, 0.592, 19.716], [7.64, 0.738, 23.709], [7.312, 9.488, 21.896], [9.066, 6.917, 15.718], [7.128, 0.745, 18.131], [0.582, 0.753, 20.07], [10.081, 0.742, 23.658], [4.783, 9.494, 21.699], [3.064, 2.556, 18.145], [1.854, 4.218, 18.374], [0.95, 4.237, 22.184], [2.389, 4.236, 23.711], [4.83, 7.742, 23.658], [8.786, 5.988, 23.284], [8.236, 6.289, 13.7], [7.64, 4.237, 23.713], [2.063, 2.487, 21.897], [6.975, 4.106, 17.949], [4.604, 9.485, 19.645], [0.475, 2.532, 18.026], [7.714, 4.429, 14.237], [5.942, 0.749, 19.982], [2.39, 0.736, 23.71], [9.13, 2.966, 13.942], [8.956, 4.834, 15.792], [8.278, 9.564, 17.99], [7.312, 2.489, 21.897], [3.534, 5.987, 23.286], [3.535, 9.486, 23.284], [6.2, 4.239, 22.186], [0.599, 7.863, 20.044], [9.687, 6.139, 19.601], [7.172, 7.86, 18.214], [2.062, 9.488, 21.896], [3.418, 4.468, 19.691], [9.432, 8.775, 15.006], [8.357, 2.489, 17.604], [5.787, 2.47, 18.011], [3.523, 7.743, 19.417], [5.937, 4.177, 19.942], [2.772, 3.307, 12.165], [2.942, 5.854, 17.3], [4.487, 2.496, 19.579], [0.949, 0.738, 22.185], [8.786, 2.488, 23.286], [10.081, 4.243, 23.655], [10.035, 2.495, 21.7], [8.535, 7.826, 19.842], [7.641, 7.737, 23.71], [0.95, 7.738, 22.182], [8.785, 9.487, 23.285], [2.39, 7.736, 23.709], [10.034, 9.497, 21.699], [10.034, 5.996, 21.699], [4.697, 6.027, 19.584], [0.414, 9.572, 17.907], [8.793, 6.672, 17.695], [9.712, 9.564, 19.562], [2.062, 5.986, 21.896], [9.684, 2.562, 19.591], [6.2, 7.738, 22.185], [8.585, 4.372, 19.312], [6.199, 0.737, 22.184], [6.065, 5.991, 18.084], [7.313, 5.987, 21.898], [10.081, 7.743, 23.655], [5.962, 7.766, 20.041], [3.535, 2.487, 23.286], [4.785, 2.493, 21.702], [4.83, 4.242, 23.657], [4.831, 0.739, 23.657], [4.784, 5.996, 21.701], [5.68, 9.519, 17.977], [7.223, 7.769, 16.026], [2.772, 9.83, 16.983], [7.395, 9.495, 14.822], [0.954, 7.056, 15.892], [8.171, 7.369, 11.616], [8.582, 0.871, 19.674], [6.412, 4.241, 15.76], [0.666, 5.901, 18.369], [5.065, 2.685, 10.628], [1.786, 7.762, 18.137], [0.817, 9.6, 15.597], [4.392, 3.882, 14.68], [3.543, 8.483, 12.469], [1.242, 4.315, 16.254], [0.604, 1.808, 12.455], [10.019, 3.029, 16.171], [4.473, 0.352, 15.967], [3.742, 2.134, 15.397], [1.855, 0.79, 18.333]]}, "structure_after_r2SCAN": {"cell_angstrom": [10.5, 10.5, 29.0], "elements": "O Si O Si O O O Si Si Si Si O O O O O O O Si O O O O O O O O Si Si O O O Si Si Si Si O O O O O Si O Si Si O O Si O O O Si Si Si O O Si O O O O O O O O O O Si Si O O Si O O O Hf Hf O O O O Hf Hf O O Hf O O O Hf Hf O Hf O O O O O O Hf Hf Hf O Hf Hf O O O O O O O O O Hf Hf Hf O O O O Hf Hf O O O Hf O O Hf O Hf Hf O Hf O O O O Hf O O O O O O O Lu O Lu O O O O Ho Lu Ho O O O Lu Lu O Lu", "tags": "00011100100010000111001100100010110000110000111000011111110011111011111012211122112222122111112111222211121111111112222122222211112121212212222211111111111111111111", "positions_angstrom": [[5.39, 8.342, 5.921], [2.246, 3.444, 6.004], [2.34, 6.485, 7.989], [3.363, 10.027, 13.177], [9.106, 5.343, 10.744], [-0.188, 1.424, 14.83], [1.194, 2.421, 5.287], [0.856, 8.887, 6.503], [7.638, 4.823, 10.134], [4.861, 2.137, 6.619], [2.404, 6.354, 6.36], [0.125, 1.775, 7.612], [9.563, 8.901, 10.569], [1.341, 10.381, 6.066], [5.27, 7.155, 8.236], [6.27, 3.005, 6.631], [5.158, 4.375, 8.479], [3.082, 4.19, 9.761], [1.964, 1.976, 11.609], [2.634, 5.679, 14.289], [3.773, 2.955, 5.712], [7.704, 4.504, 8.515], [8.838, 0.734, 12.769], [3.727, 6.052, 11.541], [3.962, 6.274, 5.991], [1.108, 8.76, 8.1], [2.48, 7.922, 10.196], [6.443, 4.4, 7.484], [5.823, 9.786, 6.534], [7.312, 9.922, 5.945], [7.826, 0.373, 10.299], [1.628, 7.661, 5.764], [3.732, 7.674, 11.189], [6.101, 2.807, 11.667], [0.986, 2.712, 8.592], [5.941, 8.342, 9.092], [6.418, 5.698, 6.492], [5.719, 9.681, 8.163], [2.849, 0.708, 12.091], [7.209, 9.305, 12.36], [4.353, 1.982, 8.17], [0.433, 1.247, 6.108], [5.031, 0.62, 6.061], [8.786, 10.09, 6.498], [7.577, 0.293, 11.868], [5.082, 8.28, 10.48], [4.799, 10.18, 13.899], [1.553, 7.498, 9.002], [9.752, 8.802, 6.235], [9.444, 0.815, 5.646], [1.853, 4.984, 5.669], [2.762, 4.773, 11.239], [0.093, 5.241, 10.122], [9.792, 1.881, 13.36], [2.316, 10.016, 14.362], [0.3, 4.522, 19.751], [1.755, 6.087, 15.562], [7.403, 3.415, 10.908], [0.121, 3.906, 9.239], [8.699, 10.322, 8.114], [7.51, 8.341, 9.419], [6.76, 6.034, 10.657], [5.775, 3.794, 12.91], [0.234, 6.637, 9.351], [1.659, 1.969, 9.957], [2.088, 3.343, 7.603], [1.208, 5.238, 11.282], [8.584, 9.636, 9.563], [4.304, 3.247, 9.223], [6.412, 1.344, 12.252], [6.468, 0.893, 15.797], [5.295, 6.881, 6.634], [3.12, 1.113, 19.541], [7.271, 1.171, 23.35], [6.943, 9.921, 21.537], [8.72, 7.201, 15.447], [6.847, 1.149, 17.849], [0.252, 1.146, 19.711], [9.712, 1.176, 23.299], [4.415, 9.927, 21.34], [2.784, 2.986, 17.796], [1.555, 4.631, 18.083], [0.581, 4.671, 21.826], [2.02, 4.67, 23.352], [4.462, 8.175, 23.299], [8.417, 6.421, 22.926], [7.988, 6.435, 13.496], [7.271, 4.671, 23.354], [1.694, 2.921, 21.538], [6.722, 4.528, 17.596], [4.176, 9.907, 19.195], [0.204, 2.944, 17.753], [7.392, 4.621, 14.06], [5.604, 1.149, 19.594], [2.021, 1.17, 23.352], [8.9, 3.227, 13.701], [8.495, 5.074, 15.692], [8.049, 9.96, 17.625], [6.943, 2.922, 21.538], [3.166, 6.42, 22.927], [3.167, 9.919, 22.925], [5.831, 4.672, 21.827], [0.287, 8.308, 19.657], [9.406, 6.535, 19.256], [6.87, 8.27, 17.955], [1.693, 9.921, 21.537], [3.097, 4.885, 19.373], [9.114, 9.012, 14.641], [8.099, 2.844, 17.316], [5.538, 2.891, 17.7], [3.19, 8.053, 19.209], [5.616, 4.615, 19.627], [2.783, 3.382, 12.142], [2.683, 6.229, 16.945], [4.199, 2.922, 19.249], [0.58, 1.171, 21.826], [8.417, 2.921, 22.927], [9.712, 4.676, 23.296], [9.666, 2.928, 21.342], [8.231, 8.246, 19.537], [7.272, 8.171, 23.351], [0.581, 8.171, 21.824], [8.416, 9.921, 22.926], [2.021, 8.169, 23.35], [9.665, 9.93, 21.34], [9.665, 6.43, 21.34], [4.409, 6.418, 19.253], [0.222, 9.969, 17.467], [8.546, 7.097, 17.408], [9.428, 9.959, 19.191], [1.693, 6.42, 21.537], [9.348, 2.966, 19.26], [5.831, 8.171, 21.826], [8.287, 4.787, 18.968], [5.83, 1.17, 21.825], [5.823, 6.396, 17.757], [6.944, 6.42, 21.54], [9.712, 8.176, 23.296], [5.622, 8.204, 19.668], [3.166, 2.92, 22.928], [4.416, 2.927, 21.343], [4.461, 4.675, 23.298], [4.462, 1.172, 23.298], [4.415, 6.43, 21.342], [5.49, 9.889, 17.641], [6.92, 8.049, 15.738], [2.873, 10.103, 17.384], [6.995, 9.77, 14.568], [0.744, 7.442, 15.538], [8.106, 7.474, 11.552], [8.275, 1.247, 19.372], [5.994, 4.551, 15.477], [0.406, 6.318, 18.037], [4.937, 2.652, 10.576], [1.574, 8.131, 17.86], [0.408, 9.812, 15.305], [4.049, 4.014, 14.449], [3.398, 8.568, 12.459], [0.891, 4.725, 15.946], [0.508, 2.116, 12.326], [9.749, 3.333, 15.92], [4.249, 0.503, 15.829], [3.456, 2.249, 15.169], [1.608, 1.224, 18.095]]}, "notes_on_the_results": {"known_limit": "Where our DFT code holds a lanthanide's 4f shell in the core, it uses pslibrary's PAW files with an added f projector. That projector was set by agreement with VASP, so a repeat in VASP isn't wholly independent. "}, "run_times": ["melt and quench of 2 cells with the learned potential PET-MAD, 64 runs (164 atoms): 2,231 to 6,120 s each on 4 vCPUs (AMD EPYC, Intel Xeon).", "r²SCAN relaxation in our DFT code, 128 runs (164 atoms): 119 to 1,340 s each on 16 vCPUs (AMD EPYC, Intel Xeon).", "HSE06 single point in our DFT code, 4 runs (164 atoms): 562 to 1,025 s each on 16 vCPUs (AMD EPYC, Intel Xeon)."]}